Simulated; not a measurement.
{"formula": "VW", "space_group": "P4/nmm", "property": "plasma frequency and Fermi velocity", "method": {"name": "r²SCAN", "program": "The DFT code and BoltzTraP2 26.3.1", "known_error": "In our tests on 28 metals, its plasma frequencies missed the measured ones by 13% in the median and were mostly too high, most of all in the magnets Fe and FeSn, at 1.7 and 2.6 times the measured."}, "notes": ["BoltzTraP2 interpolated the bands from 312 irreducible k-points. The sums over the Fermi surface are at 300 K, without spin–orbit coupling. The plasma frequency is Drude's, unscreened. All electrons are taken to have one mean free path λ, which isn't calculated. Correlations that make electrons heavier are left out."], "caution": "The crystal's structure or ground state is in some doubt; see the notes after the results.", "structure": {"origin_choice": 2, "cell": {"a": 3.083, "c": 6.12}, "sites": [["V", "2c", 0.25, 0.25, 0.1208], ["W", "2c", 0.25, 0.25, 0.6308]], "relaxed_in": "r²SCAN", "starting_structure": "a calculated one from the Alexandria database"}, "values": {"plasma_frequency_eV": 7.15, "rms_fermi_velocity_1e5_m_per_s": 5.47, "resistivity_times_mean_free_path_1e-16_ohm_m2": 6.09, "lowest_plasma_frequency_eV": 7.11, "highest_plasma_frequency_eV": 7.23, "resistivity_times_mean_free_path_along_best_axis_1e-16_ohm_m2": 6.02, "resistivity_times_mean_free_path_along_worst_axis_1e-16_ohm_m2": 6.23}, "ground_state": {"method": "r²SCAN", "program": "dft", "energy_above_hull_meV_per_atom": 19, "magnetic_order": "none"}, "notes_on_the_results": {"notes": ["The plasma frequency is 7.11 eV in the ab plane and 7.23 along c, with a root mean square of 7.15. On their own k-mesh, these sums have 0.95 states per eV and atom at the Fermi level.", "The resistivity times λ is 6.02 × 10⁻¹⁶ Ω m² in the ab plane and 6.23 along c, with a harmonic mean of 6.09.", "The remaining notes are on the crystal's structure and ground state.", "Another structure of this formula, one from OQMD in space group Imma, lies 19 meV per atom below the crystal."]}, "run_times": {"this_property": ["r²SCAN single point with band energies, 3 runs (4 atoms, 810 k-points): from 9 s (bands at 126 k-points) to 13 s (bands at 312 k-points) on 4 vCPUs (Intel Xeon), summing to 33 s.", "BoltzTraP2, band interpolation and Boltzmann transport, 2 runs (4 atoms, 6 bands): 10 s (312 irreducible k-points) and 13 s (126 irreducible k-points) on 4 vCPUs (AMD EPYC).", "Together these used 3.7 vCPU-minutes."]}}